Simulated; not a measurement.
{"formula": "Nb2VSb", "space_group": "P4_2/mmc", "property": "Mössbauer parameters", "of": {"nucleus": "121Sb"}, "method": {"name": "r²SCAN", "program": "dft", "known_error": "In our tests its isomer shifts missed 16 measured ones by 0.5 mm/s on average, and its quadrupole couplings missed 83 measured ones of various elements, three of them Sb's, by 10% in the median."}, "notes": ["The parameters are for atoms at rest. Velocities are for the γ ray of 37.13 keV. The coupling is eQVzz, for the ground level's tabulated quadrupole moment Q of −543 mb (Stone, IAEA, INDC(NDS)-0833, 2021).", "The hyperfine field rests on the calculated magnetic order, leaves out its orbital and dipolar parts, and isn't given as a value. At Sb in Pd₂MnSb it was 15% too large (Phys. Rev. C 13, OSTI 7362589).", "The isomer shift is against InSb, from the density at the nucleus by a straight line that is fitted to the measured shifts of 16 sites. In our tests that line put InSb itself at +0.47 mm/s, and not at zero. How well it ranks similar crystals hasn't been tested.", "Spin–orbit coupling is left out, which can move the gradients at and beside Sb. In our tests it moved some heavy elements' by next to nothing, and Bi's in Bi₂Se₃ by over half.", "The gradients are those of the magnetic state, whose order, uneven filling of the orbitals or slight distortion can give a site a gradient or an asymmetry that the structure's symmetry forbids."], "caution": "The crystal's structure or ground state is in some doubt; see the notes after the results.", "structure": {"cell": {"a": 5.211, "c": 5.15}, "sites": [["Nb", "4j", 0.2494, 0, 0], ["V", "2f", 0.5, 0.5, 0.25], ["Sb", "2c", 0, 0.5, 0]], "relaxed_in": "r²SCAN", "starting_structure": "a calculated one from the Open Quantum Materials Database"}, "values": {"sites": {"Sb": {"isomer_shift_mm_per_s": 3.31, "quadrupole_coupling_mm_per_s": -2.67, "Vzz_1e21_V_per_m2": 6.08, "asymmetry": 0.15, "Vzz_axis": "at right angles to c", "contact_hyperfine_field_T": null}}}, "ground_state": {"method": "r²SCAN", "program": "dft", "energy_above_hull_meV_per_atom": 62, "magnetic_order": "antiferromagnetic"}, "notes_on_the_results": {"notes": ["At Sb the calculation gives a contact hyperfine field of zero.", "By Löwdin's projections, Sb's valence shell holds 1.37 s and 3.58 p electrons, of which the p orbital along the axis of Vzz holds 1.20 electrons, and the two across it 1.19 each on average. These counts move charge from anions to cations, so they compare only between sites with like neighbours, and to about 0.03 electron. In our tests an imbalance of under 0.2 electron followed the gradient poorly. In a few test crystals an s electron was worth about −19 mm/s of shift, and a p electron +1.", "The remaining notes are on the crystal's structure and ground state.", "Only some starts reach its moments, and DFT often gives such a metal moments that the real one lacks, so this one's may not be real."]}, "run_times": {"this_property": ["r²SCAN single point with electric field gradients, 2 runs (16 atoms, spin-polarised): 34 s (300 k-points) and 61 s (648 k-points) on 16 vCPUs (Intel Xeon).", "r²SCAN single point (16 atoms, 320 k-points, spin-polarised): 50 s on 16 vCPUs (Intel Xeon).", "Together these used 39 vCPU-minutes."]}}